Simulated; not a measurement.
{"defect": "a vacancy of O", "place": "6.9 Å from the electrode's outer plane at interface 2, in the monoclinic HfO₂", "stack": "monoclinic HfO₂(010) between Mo(110) electrodes with 5.6 more O per nm²", "series": ["A vacancy of O (4-fold in the interior), in a stack of monoclinic HfO₂(010) between Mo(110) electrodes with 5.6 more O per nm², by its depth"], "model": "The clean cell has 255 atoms and an area of 107 Å², with sides of 10.6 and 10.2 Å. It repeats the electrode and the oxide with no vacuum, so it's a shorted capacitor with two interfaces, whose outer planes of metal are 21.5 Å apart. The electrode is 5 atomic planes of bcc Mo(110). It's strained by +2.5% and −1.0% in the plane, to fit the oxide, which has r²SCAN's lattice. The oxide has 6 O atoms beyond its formula for each interface. From interface 1 to 2, its planes of 8 cations have 14, 16, 16, 16, 16, 16, 16 and 14 O atoms before, between and after them. The learned potential PET-MAD annealed its faces from 2200 K, with springs that kept the electrode whole and the layers from mixing. r²SCAN took the lowest of 3 such stacks, tried 14 local disturbances on it (none of the last round lowered it by over 0.06 eV), and relaxed its atoms and period. It is one model, and a real interface has many structures.", "method": "Plane-wave PAW DFT, with waves that fade out about a cutoff of 510 eV and end at 561, a shifted 2×2×1 k-mesh and 0.2 eV of Gaussian smearing, extrapolated to none. The meta-GGA r²SCAN and the screened hybrid HSE06 each relaxed all the atoms, and the meta-GGA LAK is a single point on r²SCAN's structures. Each functional's last run had a search for lower electronic states, and a free spin unless a note says otherwise. A hybrid gives the oxide the widest gap of these, and is the least suited to the metal. The learned potential PET-MAD relaxed 11 starts at this site. r²SCAN relaxed 2 of the resulting forms and the unrelaxed site, and then the lowest with its ions moved as for a higher and a lower charge. HSE06 began from r²SCAN's lowest, from any near rival of another charge, from the unrelaxed site, and with those moves if a level lay near the Fermi level. Before r²SCAN's lowest form was chosen, another learned potential relaxed 64 distortions of the best so far, which gave no new form to try. The lattice is the clean stack's. Every formation energy includes r²SCAN's step to a 4×4×1 mesh, which is −0.00 eV. The oxide's band edges are its bulk's in the same functional, lined up by the potential at its inner atoms. The cell is neutral, so any charge on the defect comes from the electrodes, whose Fermi level sets it. Every value is for this cell's 9.4 × 10¹³ defects per cm², with no correction to a lone defect. Inside the oxide that density favours smaller charges, lowers a positive defect's levels and raises a negative one's. No value has vibrations or temperature.", "known_errors": "Against 10 measured barriers for electrons, in stacks with stoichiometric interfaces, HSE06 was 1.34 eV off on average (42% of their size), mostly too low. That failed our check, as it did no better between like cases than predicting no change. Against 8 measured barriers for electrons, in stacks with oxidised interfaces, HSE06 was 0.80 eV off on average (25% of their size), mostly too low. That failed our check, as it did no better between like cases than predicting no change. A defect's shift of the barrier had the measured sign in 9 of 9 cases in HSE06, as a median over sites, though 7 of those medians were under 0.1 eV. No formation energy or size of a shift was checked. Where this model's barriers differ from a real gate's, a defect inside the oxide can take another charge there, and its energy differs by about its charge times that. In r²SCAN, doubling the cell's area (at one k-point) lowered the formation energies of charged defects inside the oxide by 0.07 to 0.21 eV in HfO₂ (four cases, averaging 3.5% of their mean size) and by 0.4 to 0.5 eV in SiO₂ (three, 23%). It moved two in amorphous Al₂O₃ by −0.1 and +0.7 eV, the second of which had rebuilt the small cell's glass, and two at an interface by up to 0.06 eV. A harder search, from other random starts, agreed within 0.02 eV in 22 of 23 sampled cases, and lowered one O vacancy in a glass by 1.4 eV (23%). Both used only PET-MAD. Further starts from another learned potential lowered 5 of 50 cases by over 0.1 eV, by a median of 0.4 eV (19%) and up to 4.8, and the method says whether this case had those. No search annealed, so a lower form can still be missed, above all in a glass.", "conventions": "A formation energy exchanges atoms with O₂ molecules. Edges and peaks count from the Fermi level, and the near atoms' places from the defect, with z rising through the oxide from interface 1 to 2. The barrier runs from the Fermi level to the oxide's conduction edge, and HSE06's is for its own relaxed stack. The bands' shift fades towards a far electrode because the two are shorted. A peak is one in the density of Kohn–Sham states on the oxide's atoms near the defect, between −5 and +2.8 eV, and isn't a charge transition level. An orbital of both spins that lay wholly on those atoms would count as two states. The defect's charge state counts from the clean site, and is inferred from the count of electrons, the spin and the electrode's gain of Bader electrons, where those agree. Other charge states are given if they were found within 0.7 eV in r²SCAN, or 0.35 in HSE06. The electrode's gain is a tenth to four fifths of the charge, since the oxide's polarisation offsets part of it, and its outer layer can take part. The energy of moving this site's O atom elsewhere is the vacancy's formation energy plus that of the O in its new place, in a separate cell with r²SCAN's structure, so the two don't interact. A negative scavenging energy means that the electrode's interior would take it. An O that is added at the interface often takes another's site and pushes that one along it or into the oxide, so its energy depends on this model's structure.", "the_site_in_the_clean_stack_in_r²SCAN": [{"atom": "O194", "bonds_angstrom": ["Hf 2.14", "Hf 2.15", "Hf 2.24", "Hf 2.25"], "bader_charge": -1.39}], "formation_energy_eV": {"HSE06": 6.46, "LAK": 6.67, "r²SCAN": 6.75}, "inferred_charge_state": {"HSE06": "0", "LAK": "0", "r²SCAN": "0"}, "scavenging_energies_eV": {"between the electrode's inner atoms": {"HSE06": 5.96, "LAK": 6.01, "r²SCAN": 5.9}}, "moving_its_O_to_the_nearer_interface_eV": {"HSE06": 2.7, "LAK": 2.88, "r²SCAN": 2.77}, "electron_barrier_of_the_clean_interface_eV": {"HSE06": 1.55, "LAK": 1.36, "r²SCAN": 1.21}, "agreement_of_the_functionals": {"formation_energy": "the same sign in all, with a spread of 0.29 eV, or 4% of its mean size"}, "relaxed_structure": {"HSE06": {"bonds_angstrom": {"Hf205": {"O189": 2.01, "O213": 2.08, "O200": 2.11, "O217": 2.12, "O199": 2.25, "O220": 2.33}, "Hf183": {"O191": 2.05, "O167": 2.06, "O179": 2.13, "O169": 2.15, "O172": 2.19, "O199": 2.22}, "Hf184": {"O200": 2.03, "O176": 2.06, "O198": 2.12, "O172": 2.12, "O188": 2.16, "O168": 2.26}, "Hf210": {"O202": 2.03, "O226": 2.04, "O215": 2.12, "O198": 2.12, "O220": 2.18, "O216": 2.22}}, "distances_across_the_vacancy_angstrom": {"Hf205–Hf184": {"now": 3.37, "clean": 3.39}, "Hf184–Hf210": {"now": 3.46, "clean": 3.45}, "Hf205–Hf183": {"now": 3.42, "clean": 3.45}, "Hf205–Hf210": {"now": 3.49, "clean": 3.49}, "Hf183–Hf184": {"now": 3.54, "clean": 3.56}, "Hf183–Hf210": {"now": 4.05, "clean": 4.03}}, "largest_move_of_a_host_atom_angstrom": {"within 5 Å": 0.06, "beyond": 0.01}, "near_atoms_angstrom": {"Hf205": [-1.19, 1.39, 1.09], "Hf183": [-1.29, -0.86, -1.48], "Hf184": [1.42, 1.37, -1.03], "Hf210": [1.38, -0.92, 1.56], "O172": [0.14, 0.47, -2.46], "O200": [0.55, 2.41, 0.49], "O198": [2.58, -0.02, 0.05], "O199": [-2.63, -0.01, 0.07], "O220": [0.2, 0.49, 2.73], "O191": [-1.29, -2.6, -0.39], "O215": [-0.36, -1.92, 2.21], "O202": [1.35, -2.61, 0.43], "O189": [-2.13, 2.44, -0.35], "O217": [-2.45, 0.51, 2.55], "O167": [-0.38, -1.93, -2.99], "O169": [-2.51, 0.52, -2.6], "O178": [2.29, -1.95, -2.15], "O216": [2.82, 0.44, 2.56], "O168": [2.79, 0.5, -2.59], "O213": [-1.09, 3.05, 2.34], "O188": [3.16, 2.44, -0.32], "O176": [1.43, 3.12, -2.12], "O179": [-3.03, -1.92, -2.14], "O226": [2.24, -1.94, 3.09]}}, "r²SCAN": {"bonds_angstrom": {"Hf205": {"O189": 2.01, "O213": 2.09, "O200": 2.11, "O217": 2.11, "O199": 2.24, "O220": 2.3}, "Hf183": {"O191": 2.05, "O167": 2.05, "O179": 2.14, "O169": 2.15, "O172": 2.19, "O199": 2.21}, "Hf184": {"O200": 2.03, "O176": 2.06, "O172": 2.11, "O198": 2.12, "O188": 2.17, "O168": 2.25}, "Hf210": {"O202": 2.03, "O226": 2.03, "O198": 2.11, "O215": 2.12, "O220": 2.18, "O216": 2.22}}, "distances_across_the_vacancy_angstrom": {"Hf205–Hf184": {"now": 3.36, "clean": 3.39}, "Hf184–Hf210": {"now": 3.44, "clean": 3.43}, "Hf205–Hf183": {"now": 3.41, "clean": 3.44}, "Hf205–Hf210": {"now": 3.48, "clean": 3.49}, "Hf183–Hf184": {"now": 3.54, "clean": 3.56}, "Hf183–Hf210": {"now": 4.03, "clean": 4.02}}, "largest_move_of_a_host_atom_angstrom": {"within 5 Å": 0.06, "beyond": 0.02}}}, "electrons": {"HSE06": {"oxide_edges_nearest_the_defect_in_the_clean_stack_eV": {"valence": -4.1, "conduction": 1.58}, "those_edges_as_the_layer_of_defects_shifts_them_eV": {"valence": -4.09, "conduction": 1.59}, "peaks_that_it_adds_in_that_gap": [{"eV": -1.16, "state": "filled", "states_on_the_near_atoms": 1.8, "mostly_on": ["Hf205", "Hf183", "Hf184", "Hf210"]}], "bader_electrons_gained_by_the_electrode": 0.01, "bader_charges": {"Hf205": 2.04, "Hf183": 2.54, "Hf184": 2.57, "Hf210": 2.62}, "their_changes_from_the_clean_stack": {"Hf205": -0.73, "Hf183": -0.23, "Hf184": -0.21, "Hf210": -0.15}, "spin_on_the_near_atoms_muB": 0.0, "shift_of_the_oxide's_bands_eV_by_distance_from_that_interface": {"4 Å": 0.0, "8 Å": 0.01, "12 Å": 0.01, "15 Å": 0.01, "17 Å": 0.0}}, "LAK": {"oxide_edges_nearest_the_defect_in_the_clean_stack_eV": {"valence": -3.42, "conduction": 1.39}, "those_edges_as_the_layer_of_defects_shifts_them_eV": {"valence": -3.43, "conduction": 1.38}, "peaks_that_it_adds_in_that_gap": [{"eV": -0.98, "state": "filled", "states_on_the_near_atoms": 1.8, "mostly_on": ["Hf205", "Hf183", "Hf184", "Hf210"]}], "bader_electrons_gained_by_the_electrode": 0.0, "bader_charges": {"Hf205": 2.0, "Hf183": 2.55, "Hf184": 2.59, "Hf210": 2.63}, "their_changes_from_the_clean_stack": {"Hf205": -0.78, "Hf183": -0.23, "Hf184": -0.19, "Hf210": -0.14}, "spin_on_the_near_atoms_muB": 0.0, "shift_of_the_oxide's_bands_eV_by_distance_from_that_interface": {"4 Å": -0.01, "8 Å": -0.01, "12 Å": -0.02, "15 Å": -0.02, "17 Å": -0.01}}, "r²SCAN": {"oxide_edges_nearest_the_defect_in_the_clean_stack_eV": {"valence": -3.34, "conduction": 1.24}, "those_edges_as_the_layer_of_defects_shifts_them_eV": {"valence": -3.36, "conduction": 1.23}, "peaks_that_it_adds_in_that_gap": [{"eV": -0.87, "state": "filled", "states_on_the_near_atoms": 1.8, "mostly_on": ["Hf205", "Hf183", "Hf184", "Hf210"]}], "bader_electrons_gained_by_the_electrode": 0.0, "bader_charges": {"Hf205": 2.03, "Hf183": 2.48, "Hf184": 2.51, "Hf210": 2.56}, "their_changes_from_the_clean_stack": {"Hf205": -0.69, "Hf183": -0.24, "Hf184": -0.22, "Hf210": -0.16}, "spin_on_the_near_atoms_muB": 0.0, "shift_of_the_oxide's_bands_eV_by_distance_from_that_interface": {"4 Å": -0.01, "8 Å": -0.01, "12 Å": -0.02, "15 Å": -0.01, "17 Å": -0.01}}}, "run_times": ["search of the defect's forms with the learned potential PET-MAD, 3 runs (254 to 256 atoms): 141 to 264 s each on 16 vCPUs (AMD EPYC, Intel Xeon).", "relaxation with r²SCAN, 16 runs (255 to 256 atoms): 154 to 1,318 s each on 16 vCPUs (AMD EPYC, Intel Xeon).", "single point with r²SCAN, 7 runs (254 to 256 atoms): 266 to 1,385 s each on 32 vCPUs (AMD EPYC, Intel Xeon).", "relaxation with r²SCAN, 5 runs (254 atoms): 351 to 2,831 s each on 32 vCPUs (AMD EPYC, Intel Xeon).", "relaxations with a learned potential, and not DFT, 3 runs (254 to 256 atoms): 11 to 12 s each on one shared H100.", "single point with r²SCAN (254 atoms): 19 s on one H100.", "single point with HSE06, 3 runs (254 to 256 atoms): 243 to 310 s each on one H100.", "relaxation with HSE06 (255 atoms): 40 s on one H200.", "single point with HSE06, 2 runs (255 to 256 atoms): 215 to 325 s each on one H200.", "relaxation with HSE06, 3 runs (254 atoms): 47 to 240 s each on one H100.", "single point with LAK, 3 runs (255 to 256 atoms): 1,452 to 1,658 s each on 32 vCPUs (AMD EPYC).", "single point with LAK (254 atoms): 61 s on one H100.", "survey of an interstitial's places with the learned potential PET-MAD, 2 runs (256 atoms): 97 to 112 s each on 16 vCPUs (Intel Xeon).", "single point with PBEsol, 3 runs (255 to 256 atoms): 464 to 727 s each on 32 vCPUs (AMD EPYC)."]}